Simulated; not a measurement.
{"formula": "Ga4AlSb5", "space_group": "R3m", "property": "point defect", "of": {"defect": "interstitial H"}, "method": {"name": "r²SCAN+rVV10 supercell at one k-point, searched from several starting structures in PBEsol, corrected for its size, and set against HSE06's band edges", "program": "VASP 6.6.1, with our DFT code for the band edges and the permittivity, and pydefect 0.10.1 for the correction", "known_error": "Hydrogen's levels were 0.07 eV from measured ones on average in eight semiconductors; formation energies were 0.5 eV off for Schottky and Frenkel pairs, nearly all in halides, and a like calculation of neutral oxygen vacancies was 0.8 eV off."}, "notes": ["Charges from +1 to −1 were calculated, in a supercell of 70 atoms whose images lie 11.4 Å apart. There, at one mean-value k-point, away from Γ, VASP relaxed twelve defect structures with PBEsol, and then, with r²SCAN+rVV10, the best at each charge that the defect held. A relaxation stops, often at its first step in the second functional, once it is predicted to gain under 4 meV more in the first or 8 meV in the second, and that gain is counted. One that runs out of steps may have up to 50 meV left. The size correction (after Kumagai and Oba) uses a static permittivity of 15.0 to 15.2 by axis.", "H₂ is taken as no richer than at 1000 K and 1 bar, and all else is at 0 K.", "Only its likeliest places were calculated, so a lower one may have been missed. Only the nearest neighbours are listed, so longer bonds may be left out.", "The remaining notes are on the crystal's structure and ground state.", "Without spin–orbit coupling, a narrow gap in r²SCAN+rVV10 of a compound of Sb, Te, Hg or Tl can be too wide as well as too narrow.", "With spin–orbit coupling a gap in r²SCAN+rVV10 is usually too narrow, so it needn't be nearer the real one than the gap without."], "values": {"host_band_gap_eV": 0.96, "stable_charges": [1, -1], "transition_levels": [{"charges": "+1/-1", "above_valence_band_eV": 0.28, "below_conduction_band_eV": 0.69}], "formation_energy_with_fermi_level_at_valence_band_top_eV": {"+1": 1.63, "-1": 2.18}, "formation_energy_with_fermi_level_in_mid_gap_eV": 1.7, "growth_for_these_energies": {"favours_the_defect": "most", "chemical_potentials_from_elements_at_0_K_eV": {"H": -0.71}, "in_equilibrium_with": ["H₂ gas at 1000 K and 1 bar"]}}, "structure": {"cell": {"a": 4.325, "c": 52.961}, "sites": [["Ga", "3a", 0, 0, 0], ["Ga", "3a", 0, 0, 0.2004], ["Ga", "3a", 0, 0, 0.3998], ["Ga", "3a", 0, 0, 0.6002], ["Al", "3a", 0, 0, 0.8], ["Sb", "3a", 0, 0, 0.0499], ["Sb", "3a", 0, 0, 0.2503], ["Sb", "3a", 0, 0, 0.4498], ["Sb", "3a", 0, 0, 0.6501], ["Sb", "3a", 0, 0, 0.8504]], "relaxed_in": "r²SCAN+rVV10", "starting_structure": "a guess, made by putting other elements into another crystal's structure, and relaxing or resizing it with learned potentials"}, "ground_state": {"method": "r²SCAN+rVV10", "program": "our DFT code", "energy_above_hull_meV_per_atom": 1, "magnetic_order": "none"}, "notes_on_the_results": {"notes": ["Aligned by the mean electrostatic potential, HSE06's valence-band top lies 0.15 eV below r²SCAN+rVV10's, and its conduction-band bottom 0.21 eV above r²SCAN+rVV10's, whose gap is 0.60 eV with the supercell's settings. These values leave out spin–orbit coupling, which narrows the ground state's gap by 0.21 eV. Unless it is said below, a deep level stays put while those edges move, so its depth changes by that edge's shift.", "The level (+1/−1) takes more than one electron at once (negative U), and there the charge 0 lies 0.26 eV higher by a hydrogen-like estimate.", "At a charge of +1, it has 1 Al at 1.75 Å and 1 Sb at 1.75 Å. At a charge of −1, it has 2 Al at 1.84 Å."]}, "run_times": {"this_property": ["Our DFT code, r²SCAN single point, 2 runs (10 atoms): 9 s (49 k-points) and 15 s (169 k-points) on 4 vCPUs (AMD EPYC).", "Our DFT code, r²SCAN single point with band energies, 3 runs (10 atoms, 100 k-points): from 14 s (bands at 7 k-points) to 27 s (bands at 55 k-points) on 4 vCPUs (AMD EPYC), summing to 57 s.", "Our DFT code, HSE06 single point with band energies (10 atoms, 64 k-points, bands at 2 k-points): 2.0 min on 16 vCPUs (AMD EPYC).", "Our DFT code, r²SCAN DFPT Γ-point phonons, permittivity and Born charges with their ground state (10 atoms, 169 k-points, further k-points of its own for the field's response): 4.4 min on 16 vCPUs (AMD EPYC).", "pydefect, finite-size charge corrections, 12 runs: 2 to 3 s each on 4 vCPUs (AMD EPYC), summing to 26 s.", "Its runs, timed or not, include those on the perfect crystal, and any on an element, but not those behind its hull of competing phases."]}}